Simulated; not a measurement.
{"formula": "GdAuSn", "space_group": "P6_3mc", "property": "electric field gradients and quadrupole couplings", "method": {"name": "r²SCAN", "program": "dft", "known_error": "These runs use the DFT code's usual PAW data, as the ground state did."}, "notes": ["The gradients are for atoms at rest. Vzz is the tensor's principal value of largest size. A coupling is the size of eQVzz/h, for the isotope's tabulated quadrupole moment Q (Stone, IAEA, INDC(NDS)-0833, 2021).", "Spin–orbit coupling is left out, which can move the gradients at and beside Gd, Au and Sn. In our tests it moved some heavy elements' by next to nothing, and Bi's in Bi₂Se₃ by over half.", "The gradient at Gd is less sure than the known error says: in our tests on three metals, Gd's was 0.4 to 1.6 times the measured one.", "The gradients are those of the magnetic state, whose order, uneven filling of the orbitals or slight distortion can give a site a gradient or an asymmetry that the structure's symmetry forbids. Where it makes a site's atoms differ, the largest is given. An NQR line leaves out the hyperfine field of that order, which would split it.", "The remaining notes are on the crystal's structure and ground state.", "A real form can lie above another if it is made at high pressure or temperature. DFT can also misrank two forms, as r²SCAN puts rutile above anatase, and hcp Co above bcc.", "r²SCAN can choose the wrong magnetic order in a metal."], "caution": "Some of these results are doubtful; see the notes after them.", "values": {"sites": {"Gd": {"Vzz_1e21_V_per_m2": 0.19, "asymmetry": 0.05, "isotope": "155Gd", "quadrupole_coupling_size_MHz": 5.96, "highest_NQR_line_MHz": 2.98}, "Au": {"Vzz_1e21_V_per_m2": 4.43, "asymmetry": 0.0, "Vzz_axis": "along c (towards a neighbouring Sn)", "isotope": "197Au", "quadrupole_coupling_size_MHz": 58.6, "highest_NQR_line_MHz": 29.3}, "Sn": {"Vzz_1e21_V_per_m2": 8.97, "asymmetry": 0.01}}}, "structure": {"cell": {"a": 4.7, "c": 7.505}, "sites": [["Gd", "2a", 0, 0, 0], ["Au", "2b", "1/3", "2/3", 0.1755], ["Sn", "2b", "1/3", "2/3", 0.7754]], "relaxed_in": "r²SCAN", "starting_structure": "a calculated one from the Materials Project"}, "ground_state": {"method": "r²SCAN", "program": "dft", "energy_above_hull_meV_per_atom": 33, "magnetic_order": "antiferromagnetic"}, "notes_on_the_results": {"notes": ["Among the atoms of Au, Vzz lies along 2 different directions.", "By Löwdin's projections in the DFT code, Au's d orbitals hold 9.58 electrons, and dxy + dx²−y² − (dxz + dyz)/2 − dz² is −0.06, with z along the axis of Vzz. These counts move charge from anions to cations, so they compare only between sites with like neighbours, and to about 0.03 electron. A positive imbalance makes Vzz more positive, but uneven p orbitals, which aren't counted, often outweigh it.", "The gradient at Au is less sure than the known error says. Those of linear gold(I) were 11 to 38% too small, and those of square-planar gold(III) up to 1.9 mm/s off, most of all where the measured one is near zero.", "At Gd and Sn, a coarser mesh of k-points may change the gradient by up to a quarter, or by 0.04 × 10²¹ V/m² where it is small.", "The remaining notes are on the crystal's structure and ground state.", "The crystal lies 33 meV per atom above another structure of this formula, one from the Materials Project in space group F-43m.", "A non-collinear magnetic order, of which none was calculated, is likely to be lower."]}, "run_times": {"this_property": ["r²SCAN single point with electric field gradients (12 atoms, 700 k-points, spin-polarised): 1.8 min on 16 vCPUs (Intel Xeon).", "r²SCAN single point with electric field gradients on a coarser k-mesh as a check (12 atoms, 320 k-points, spin-polarised): 40 s on 16 vCPUs (Intel Xeon).", "r²SCAN single point (12 atoms, 378 k-points, spin-polarised): 88 s on 16 vCPUs (AMD EPYC).", "Together these used 63 vCPU-minutes."]}}